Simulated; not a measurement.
{"formula": "Sr2Sn2AsP", "space_group": "P4mm", "property": "relaxed structure and formation energy", "method": {"name": "r²SCAN+rVV10", "program": "dft"}, "notes": ["A learned potential took the relaxation's first steps, and DFT finished it. No distortion of lower symmetry was looked for, except any that an order of spins or orbitals brings, so the crystal may be unstable against one.", "The values with spin–orbit coupling rest on a further run, with no atom moved. All the others leave it out.", "The hull is built from a list of measured and predicted phases of these elements, in the same method. Most of those were relaxed by a learned potential and then loosely by DFT, which in a few left the potential's cell as it was.", "The states at the Fermi level are averaged over about 0.1 eV.", "A label such as Sr1 counts that element's sites, in the structure's order.", "Our list of phases has no other structure of this formula, so none was compared."], "structure": {"cell": {"a": 4.392, "c": 9.026}, "sites": [["Sr", "1a", 0, 0, 0], ["Sr", "1b", 0.5, 0.5, 0.3376], ["Sn", "1a", 0, 0, 0.6244], ["Sn", "1b", 0.5, 0.5, 0.7243], ["As", "1a", 0, 0, 0.3429], ["P", "1b", 0.5, 0.5, 0.9972]], "relaxed_in": "r²SCAN+rVV10", "before_relaxation": {"source": "a calculated one from the Open Quantum Materials Database", "space_group": "P4mm", "cell": {"a": 4.43, "c": 9.132}, "sites": [["Sr", "1a", 0, 0, 0], ["Sr", "1b", 0.5, 0.5, 0.3395], ["Sn", "1a", 0, 0, 0.6236], ["Sn", "1b", 0.5, 0.5, 0.725], ["As", "1a", 0, 0, 0.3407], ["P", "1b", 0.5, 0.5, 0.9974]]}}, "values": {"formation_energy_eV_per_atom": -0.897, "energy_above_hull_meV_per_atom": 3, "cohesive_energy_eV_per_atom": 3.8, "band_gap_eV": 0.0, "states_at_fermi_level_per_eV_per_atom": 0.28, "unenhanced_sommerfeld_coefficient_mJ_per_K2_per_mol_of_atoms": 0.66, "density_g_per_cm3": 4.95, "volume_Å3_per_atom": 29.02, "magnetic_order": "none", "formation_energy_with_spin_orbit_eV_per_atom": -0.896, "band_gap_with_spin_orbit_eV": 0.0, "states_at_fermi_level_with_spin_orbit_per_eV_per_atom": 0.27, "dimensions_of_bonding": 3, "is_polar": true, "nearest_neighbours_Å": {"Sn–P": 2.46, "Sn–As": 2.54, "Sr–P": 3.07, "Sr–As": 3.09}, "neighbours": {"Sr1": "1 As at 3.09 Å and 4 P at 3.11 Å [SrAsP₄ square pyramid]", "Sr2": "1 P at 3.07 Å and 4 As at 3.11 Å [SrPAs₄ square pyramid]", "Sn1": "1 As at 2.54 Å and 4 Sn at 3.23 Å", "Sn2": "1 P at 2.46 Å and 4 Sn at 3.23 Å", "As": "1 Sn at 2.54 Å and 5 Sr (1 at 3.09 and 4 at 3.11 Å) [AsSnSr₅ octahedron]", "P": "1 Sn at 2.46 Å and 5 Sr (1 at 3.07 and 4 at 3.11 Å) [PSnSr₅ octahedron]"}, "shortest_distances_of_other_pairs_Å": {"Sr–Sn": 3.39}, "lowest_mixture_of_other_formulas": [{"formula": "SrSnAs", "space_group": "P4/nmm", "share_of_atoms": 0.5, "formation_energy_eV_per_atom": -0.907, "structure_is_by_analogy": true}, {"formula": "SrSnP", "space_group": "P4/nmm", "share_of_atoms": 0.5, "formation_energy_eV_per_atom": -0.893, "structure_is_from": "the Materials Project"}], "energy_above_that_mixture_meV_per_atom": 3}, "notes_on_the_results": {"notes": ["Through its 1 As and 4 P, Sr1 shares edges with 8 Sr, and corners with 4 Sr (Sr–P–Sr 179°). Through its 4 As and 1 P, Sr2 shares edges with 8 Sr, and corners with 4 Sr (Sr–As–Sr 178°). That count leaves out Sn.", "The formation energy is relative to fcc Sr (ferromagnetic in r²SCAN+rVV10, unlike the real metal; the moments lower that metal by about 8 meV per Sr atom), grey Sn, grey As and black P (measured enthalpies usually start from red P or else from white P, which lies higher).", "No moments survive from a start with parallel spins."], "on_the_method": {"known_error": "On compounds with a large volume per atom in our tests, it missed measured formation enthalpies by 0.06 eV per atom and volumes by 1.7% on average. Its competing phases and elements may have used any of our builds. Put on one zero, their energies agreed within 0.13 meV per atom in nine of ten, but about one magnetic run in fifty ended in another state."}}, "run_times": {"relaxation_and_ground_state": ["The learned potential PET-MAD, first guess at the structure, which DFT may not use (6 atoms): 15 s on 4 vCPUs (Intel Xeon).", "r²SCAN+rVV10 single point, 4 runs (6 atoms): from 10 s (192 k-points, light settings) to 21 s (512 k-points) on 4 vCPUs (AMD EPYC), summing to 60 s.", "r²SCAN+rVV10 relaxation (6 atoms, 216 k-points, 6 steps): 23 s on 4 vCPUs (AMD EPYC).", "r²SCAN+rVV10 single point with band energies (6 atoms, 294 k-points, bands at 144 k-points): 8 s on 16 vCPUs (AMD EPYC).", "r²SCAN+rVV10 single point with density of states (6 atoms, 128 k-points, 1,024-point k-mesh for the density of states): 25 s on 4 vCPUs (AMD EPYC).", "r²SCAN+rVV10+SOC single point with density of states (6 atoms, 128 k-points, 1,024-point k-mesh for the density of states): 20 s on 16 vCPUs (AMD EPYC).", "Together these used 16 vCPU-minutes."]}}